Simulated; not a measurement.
{"formula": "Mn2NiPd5", "space_group": "I4/mmm", "property": "Bader charges", "method": {"name": "r²SCAN, with Bader's analysis of the density", "program": "our DFT code", "known_error": "In our tests on over 100 crystals, our DFT code's and VASP's mean charges of an element differed by 0.01 e in the median, and by about 0.3 e at most, in perchlorates, where our DFT code's match a calculation with all the electrons."}, "notes": ["Sites are numbered by element in the order of the structure's list, and are given only where an element's atoms differ by 0.05 e or more.", "A Bader charge is not an oxidation state: in a salt it's usually smaller, and in an alloy it also counts how the atoms share the space.", "Our own script averages the atoms' charges, and gives any maximum of the density on a bond between two like atoms of a non-metal or metalloid to those atoms.", "Electrons between the atoms, as in an electride, count as an atom's unless the density has a maximum there.", "The remaining notes are on the crystal's structure and ground state.", "r²SCAN can give a metal moments that are too large, or that the real one lacks, and can choose the wrong order."], "values": {"mean_charges_e": {"Mn": 0.93, "Ni": 0.09, "Pd": -0.39}, "charges_of_unlike_sites_e": {"Pd1": -0.31, "Pd2": -0.41}, "mean_basin_volumes_Å3": {"Mn": 10.7, "Ni": 12.4, "Pd": 16.1}}, "structure": {"cell": {"a": 5.499, "c": 7.561}, "sites": [["Mn", "4c", 0, 0.5, 0], ["Ni", "2a", 0, 0, 0], ["Pd", "2b", 0, 0, 0.5], ["Pd", "8f", 0.25, 0.25, 0.25]], "relaxed_in": "r²SCAN", "starting_structure": "a calculated one from the Alexandria database"}, "ground_state": {"method": "r²SCAN", "program": "our DFT code", "energy_above_hull_meV_per_atom": 43, "magnetic_order": "ferromagnetic"}, "run_times": {"this_property": ["Our DFT code, r²SCAN single point with Bader charges (8 atoms, 9×9×9 k-mesh, spin-polarised): 76 s on 4 vCPUs (AMD EPYC)."]}}